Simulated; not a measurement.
{"material": "VRh₃ on InAlAs₂(001)", "family": "metallic compounds on III–V and II–VI semiconductors", "design": {"semiconductor": "InAlAs2", "face": "(001)", "contact": "VRh3"}, "name": "VRh₃ on InAlAs₂(001)", "semiconductor": "InAlAs2", "semiconductor_face": "(001)", "contact": "VRh3", "contact_structure": "relaxed from COD 1523066", "contact_space_group": "Pm-3m", "spin": "none, so any magnetic order is left out", "terminating_element": null, "segregated_element": null, "method": "Periodic cells of alternating semiconductor and contact, each with two interfaces and its own orientation of the contact, which takes the strain. The learned potential PET-MAD chose each cell's endings and arrangement. Our DFT code then relaxed all but the semiconductor's middle in r²SCAN (with that build's own PAW datasets, at 480 eV). That build's own runs of the bulk crystals set its energies and levels against tables of the crystals' lattices, energies of formation and HSE06 band edges. Those tables and the comparison with measurements were made beforehand, with older builds of our DFT code. A barrier joins r²SCAN's Fermi level to the bulk's HSE06 band edges through the electrostatic potential in that middle, with spin–orbit coupling in the valence edge. It and the interface energy are means of the cell's two interfaces. The interface energy is against the bulk semiconductor and the strained contact, whose strain energy is the learned potential's, at the chemical potentials given, which are in the middle of any range that is left free, and against the pure element for any added atoms. That with no reservoir has each cell at the potentials that favour it least, of those that the two crystals allow with the difference between the two mixed elements held as given. A relaxation has settled once its forces are under 0.12 eV/Å and the next step promises under 0.03 eV, or once they are under 0.35 eV/Å and two steps have gained under 0.03 eV.", "check_against_measurements": {"summary": "This method failed its comparison with measurements on such contacts. Against 47 published barriers of cleanly laid contacts on III–V crystals, nearly all pure metals and two on an antimony-covered face, it was 0.30 eV off (root mean square), and 0.19 eV too low on average. The difference between two contacts on one crystal was 0.22 eV off, which is worse than the 0.17 eV of predicting none, though the difference between two semiconductors under one metal did beat that. These compounds, the ordered alloys and interface energies are unchecked. So these values are this method's, and aren't known to be a real contact's.", "properties": {}}, "notes": ["arsenic's chemical potential is against its layers as r²SCAN relaxed them, which lie much further apart than in grey arsenic", "every interface is clean and at 0 K; the search lets the outer 3 to 4 Å of each crystal mix, which for a reactive metal can take up most or all of the contact, as that may be only 11 Å thick", "the search is short and can miss the lowest arrangement, and the barriers have no image lowering or band bending", "the k-mesh is shifted to leave out the zone's centre, so states at a band's very edge aren't sampled; a negative barrier means that the Fermi level lies in the band, and its size is rough", "VASP supplied the band edges' small steps from the k-mesh to the true extrema, and the spin–orbit shift", "the two mixed elements' chemical potentials differ as the energies of formation of InAs and AlAs do, or as nearly as the contact allows", "InAlAs₂ is an ordered crystal, which stands for the alloy with equal parts"], "caution": "Some of these results are doubtful; see the notes after them.", "electron_barrier_eV": 0.52, "hole_barrier_eV": 0.84, "hse06_band_gap_eV": 1.36, "interface_energy_J_per_m2": 0.73, "interface_energy_with_no_reservoir_J_per_m2": 1.15, "values_are": "means over the cells", "cells_without_a_result": 0, "barrier_standard_error_eV": 0.14, "barrier_standard_error_is": "from the 0.14 eV by which such a contact's cells usually scatter", "chemical_potentials_against_the_elements_eV": {"In": -0.37, "Al": -0.85, "As": -0.37, "V": -0.83, "Rh": -0.28}, "cells": [{"contact_face": "(100)", "contact_strains_percent": [-1.5, -1.5], "area_angstrom2": 69.1, "formula": "Al17As36In16Rh54V15", "electron_barrier_eV": 0.52, "hole_barrier_eV": 0.84, "interface_energy_J_per_m2": 0.73, "rough_electron_barriers_at_the_semiconductors_upper_and_lower_faces_from_the_field_in_its_middle_eV": [0.44, 0.6], "depth_of_the_deepest_atom_whose_bonding_differs_from_the_bulks_angstrom": 4.3, "k_mesh": [4, 4, 1], "largest_force_eV_per_angstrom": 0.085, "relaxation_settled": true, "thickest_mixed_layer_angstrom": 3.0, "contact_atoms": 69, "contact_atoms_over_3.6_angstrom_from_the_semiconductors": 35, "structure_from_the_learned_potential": {"lattice_angstrom": [[8.311, 0.0, 0.0], [0.0, 8.311, 0.0], [-1.813, -3.159, 37.559]], "species": ["Rh", "Rh", "Rh", "Rh", "V", "Rh", "V", "V", "V", "V", "Rh", "Rh", "Rh", "As", "Rh", "Rh", "Rh", "Rh", "Rh", "Rh", "As", "As", "As", "In", "In", "Rh", "In", "As", "As", "As", "As", "In", "Al", "Al", "Al", "Al", "As", "As", "As", "As", "In", "In", "In", "In", "As", "As", "As", "As", "Al", "Al", "Al", "Al", "As", "As", "As", "As", "In", "In", "In", "In", "As", "As", "As", "As", "Al", "Al", "Al", "Al", "As", "As", "As", "As", "In", "In", "In", "In", "As", "As", "As", "As", "Rh", "Al", "Al", "Al", "Rh", "Al", "Al", "As", "Rh", "Rh", "Rh", "Rh", "Rh", "As", "Rh", "Rh", "As", "As", "V", "Rh", "V", "Rh", "Rh", "Rh", "V", "Rh", "V", "V", "Rh", "Rh", "Rh", "Rh", "Rh", "Rh", "Rh", "Rh", "Rh", "Rh", "V", "V", "V", "V", "V", "Rh", "Rh", "Rh", "Rh", "Rh", "Rh", "Rh", "Rh", "Rh", "Rh", "Rh", "Rh", "Rh", "Rh", "Rh"], "cartesian_positions_angstrom": [[6.502, 6.936, -15.137], [3.199, 5.216, -15.122], [1.577, 0.322, -15.076], [4.889, 1.808, -15.138], [4.085, 7.609, -15.14], [-0.098, 3.492, -15.086], [2.331, 2.806, -15.123], [0.741, 6.098, -14.987], [7.361, 1.062, -14.952], [5.679, 4.313, -15.001], [7.352, 5.249, -13.332], [-0.157, 7.743, -13.249], [4.883, 5.953, -13.273], [3.3, 1.045, -13.277], [1.539, 4.474, -13.2], [6.571, 2.679, -13.178], [5.581, 0.202, -13.096], [3.991, 3.406, -13.25], [0.996, 1.886, -12.884], [2.454, 6.989, -13.124], [-0.182, 3.652, -11.598], [3.292, 5.094, -11.655], [1.248, 8.113, -11.345], [6.045, 6.846, -11.01], [5.941, 1.677, -10.726], [0.213, 5.967, -10.956], [1.833, 2.126, -10.099], [4.675, 6.373, -8.564], [8.009, 6.15, -8.529], [4.13, 2.155, -8.792], [7.955, 1.983, -8.654], [2.233, 6.148, -9.254], [-0.039, -0.012, -7.259], [-0.073, 4.033, -7.269], [4.202, 8.433, -7.256], [4.239, 4.193, -7.305], [6.236, 0.026, -5.861], [6.226, 4.134, -5.862], [2.082, 0.005, -5.947], [2.089, 4.146, -5.984], [6.233, 6.233, -4.298], [6.233, 2.078, -4.298], [2.078, 6.233, -4.298], [2.078, 2.078, -4.298], [0.0, 6.233, -2.695], [0.0, 2.078, -2.695], [4.156, 6.233, -2.695], [4.156, 2.078, -2.695], [0.0, 0.0, -1.348], [0.0, 4.156, -1.348], [4.156, 8.311, -1.348], [4.156, 4.156, -1.348], [6.233, 0.0, 0.0], [6.233, 4.156, 0.0], [2.078, 0.0, 0.0], [2.078, 4.156, 0.0], [6.233, 6.233, 1.603], [6.233, 2.078, 1.603], [2.078, 6.233, 1.603], [2.078, 2.078, 1.603], [0.0, 6.233, 3.206], [0.0, 2.078, 3.206], [4.156, 6.233, 3.206], [4.156, 2.078, 3.206], [0.0, 0.0, 4.554], [0.0, 4.156, 4.554], [4.156, 8.311, 4.554], [4.156, 4.156, 4.554], [6.221, -0.111, 5.95], [6.221, 4.116, 5.93], [2.092, 0.1, 5.901], [2.081, 4.214, 5.877], [2.088, 6.307, 7.424], [2.07, 2.207, 7.511], [6.022, 1.997, 7.497], [6.218, 6.138, 7.624], [8.244, 1.909, 8.946], [4.059, 2.139, 9.292], [0.324, 6.303, 9.487], [3.798, 6.27, 9.528], [6.224, 5.866, 10.199], [7.702, 3.931, 10.418], [3.488, 0.179, 10.743], [0.516, 0.169, 10.728], [1.412, 2.6, 10.91], [2.094, 4.937, 10.849], [4.73, 3.977, 10.905], [6.232, 8.186, 11.076], [6.567, 4.204, 12.661], [7.747, 1.37, 12.733], [2.026, 0.438, 12.711], [3.08, 2.937, 12.91], [3.915, 5.436, 12.878], [1.475, 6.41, 12.883], [7.197, 6.951, 12.919], [4.644, 8.038, 12.916], [0.586, 3.478, 12.999], [5.393, 2.088, 13.025], [5.573, 6.2, 14.683], [8.249, 5.26, 14.674], [0.456, 7.948, 14.813], [4.793, 3.713, 14.793], [1.333, 2.008, 14.8], [2.993, 7.094, 14.777], [2.392, 4.548, 14.84], [6.366, 0.411, 14.818], [3.758, 1.201, 14.889], [7.19, 2.878, 15.018], [8.043, 1.195, 16.739], [4.718, 7.863, 16.706], [1.391, 6.202, 16.714], [6.402, 4.566, 16.69], [3.049, 2.895, 16.704], [0.558, 3.7, 16.735], [5.544, 2.053, 16.728], [2.228, 0.391, 16.741], [7.216, 7.018, 16.669], [3.892, 5.388, 16.69], [7.201, 2.906, 18.653], [3.902, 1.19, 18.668], [0.559, 7.849, 18.678], [5.56, 6.219, 18.677], [2.236, 4.557, 18.667], [1.392, 2.052, 18.641], [6.38, 0.377, 18.625], [3.055, 7.034, 18.616], [8.04, 5.378, 18.619], [4.729, 3.712, 18.62], [8.043, 1.212, 20.547], [4.721, 7.862, 20.52], [1.392, 6.2, 20.52], [6.391, 4.556, 20.533], [3.056, 2.884, 20.524], [0.554, 3.718, 20.554], [5.556, 2.049, 20.558], [2.23, 0.378, 20.539], [7.21, 7.038, 20.526], [3.895, 5.374, 20.491]]}, "structure_relaxed_in_r2scan": {"lattice_angstrom": [[8.311, 0.0, 0.0], [0.0, 8.311, 0.0], [-1.815, -3.16, 37.611]], "species": ["Rh", "Rh", "Rh", "Rh", "V", "Rh", "V", "V", "V", "V", "Rh", "Rh", "Rh", "As", "Rh", "Rh", "Rh", "Rh", "Rh", "Rh", "As", "As", "As", "In", "In", "Rh", "In", "As", "As", "As", "As", "In", "Al", "Al", "Al", "Al", "As", "As", "As", "As", "In", "In", "In", "In", "As", "As", "As", "As", "Al", "Al", "Al", "Al", "As", "As", "As", "As", "In", "In", "In", "In", "As", "As", "As", "As", "Al", "Al", "Al", "Al", "As", "As", "As", "As", "In", "In", "In", "In", "As", "As", "As", "As", "Rh", "Al", "Al", "Al", "Rh", "Al", "Al", "As", "Rh", "Rh", "Rh", "Rh", "Rh", "As", "Rh", "Rh", "As", "As", "V", "Rh", "V", "Rh", "Rh", "Rh", "V", "Rh", "V", "V", "Rh", "Rh", "Rh", "Rh", "Rh", "Rh", "Rh", "Rh", "Rh", "Rh", "V", "V", "V", "V", "V", "Rh", "Rh", "Rh", "Rh", "Rh", "Rh", "Rh", "Rh", "Rh", "Rh", "Rh", "Rh", "Rh", "Rh", "Rh"], "cartesian_positions_angstrom": [[6.481, 6.907, -15.146], [3.201, 5.2, -15.145], [1.55, 0.282, -15.103], [4.889, 1.806, -15.144], [4.077, 7.588, -15.13], [-0.107, 3.494, -15.11], [2.334, 2.784, -15.126], [0.726, 6.063, -14.999], [7.351, 1.031, -14.932], [5.684, 4.315, -14.983], [7.346, 5.221, -13.338], [-0.149, 7.702, -13.265], [4.86, 5.937, -13.27], [3.295, 1.043, -13.282], [1.534, 4.46, -13.234], [6.559, 2.67, -13.21], [5.592, 0.18, -13.133], [3.994, 3.409, -13.267], [0.953, 1.884, -12.982], [2.432, 6.953, -13.185], [-0.193, 3.652, -11.628], [3.269, 5.076, -11.658], [1.275, 8.057, -11.368], [6.046, 6.81, -11.027], [5.918, 1.682, -10.766], [0.218, 5.933, -10.922], [1.831, 2.086, -10.159], [4.683, 6.364, -8.549], [7.992, 6.171, -8.527], [4.127, 2.141, -8.793], [7.962, 2.005, -8.675], [2.244, 6.151, -9.257], [-0.024, 0.009, -7.265], [-0.067, 4.037, -7.272], [4.204, 8.425, -7.257], [4.236, 4.183, -7.31], [6.245, 0.028, -5.858], [6.226, 4.135, -5.86], [2.089, 0.009, -5.931], [2.09, 4.148, -5.969], [6.233, 6.233, -4.298], [6.233, 2.078, -4.298], [2.078, 6.233, -4.298], [2.078, 2.078, -4.298], [0.0, 6.233, -2.695], [0.0, 2.078, -2.695], [4.156, 6.233, -2.695], [4.156, 2.078, -2.695], [0.0, 0.0, -1.348], [0.0, 4.156, -1.348], [4.156, 8.311, -1.348], [4.156, 4.156, -1.348], [6.233, 0.0, 0.0], [6.233, 4.156, 0.0], [2.078, 0.0, 0.0], [2.078, 4.156, 0.0], [6.233, 6.233, 1.603], [6.233, 2.078, 1.603], [2.078, 6.233, 1.603], [2.078, 2.078, 1.603], [0.0, 6.233, 3.206], [0.0, 2.078, 3.206], [4.156, 6.233, 3.206], [4.156, 2.078, 3.206], [0.0, 0.0, 4.554], [0.0, 4.156, 4.554], [4.156, 8.311, 4.554], [4.156, 4.156, 4.554], [6.228, -0.032, 5.94], [6.224, 4.108, 5.921], [2.093, 0.102, 5.89], [2.083, 4.215, 5.861], [2.085, 6.303, 7.417], [2.11, 2.207, 7.501], [6.066, 2.034, 7.568], [6.236, 6.182, 7.535], [8.302, 2.011, 8.973], [4.072, 2.139, 9.302], [0.344, 6.368, 9.475], [3.829, 6.27, 9.438], [6.23, 5.902, 10.078], [7.715, 4.045, 10.494], [3.524, 0.137, 10.752], [0.534, 0.262, 10.708], [1.369, 2.711, 11.026], [2.101, 5.026, 10.813], [4.7, 4.038, 10.912], [6.273, 8.157, 11.117], [6.481, 4.273, 12.712], [7.755, 1.324, 12.79], [2.035, 0.402, 12.716], [3.084, 2.865, 12.978], [3.851, 5.382, 12.941], [1.486, 6.396, 12.942], [7.228, 6.966, 12.961], [4.647, 7.976, 12.934], [0.528, 3.481, 13.087], [5.398, 2.078, 13.065], [5.559, 6.165, 14.688], [8.217, 5.263, 14.73], [0.437, 7.937, 14.859], [4.76, 3.704, 14.852], [1.34, 1.972, 14.828], [3.028, 7.072, 14.82], [2.363, 4.508, 14.908], [6.359, 0.395, 14.867], [3.752, 1.164, 14.908], [7.162, 2.858, 15.06], [8.03, 1.184, 16.763], [4.709, 7.843, 16.75], [1.385, 6.183, 16.74], [6.4, 4.54, 16.73], [3.032, 2.873, 16.74], [0.556, 3.685, 16.753], [5.53, 2.037, 16.756], [2.216, 0.372, 16.762], [7.211, 6.996, 16.692], [3.877, 5.366, 16.728], [7.187, 2.887, 18.7], [3.896, 1.17, 18.712], [0.551, 7.828, 18.734], [5.542, 6.204, 18.736], [2.221, 4.536, 18.709], [1.385, 2.025, 18.672], [6.374, 0.352, 18.661], [3.049, 7.012, 18.661], [8.026, 5.361, 18.654], [4.719, 3.701, 18.654], [8.042, 1.192, 20.59], [4.712, 7.846, 20.551], [1.381, 6.187, 20.559], [6.382, 4.54, 20.577], [3.047, 2.87, 20.564], [0.553, 3.699, 20.574], [5.55, 2.036, 20.582], [2.225, 0.358, 20.57], [7.201, 7.024, 20.567], [3.88, 5.354, 20.541]]}}], "notes_on_the_results": {"notes": ["in cell 1 the two interfaces together are rich in the semiconductor's anions, as the search could choose among a face's endings and add atoms; a real contact with fewer to draw on could have another barrier", "in its cell the two crystals have mixed, so the interface isn't abrupt: the barrier there is that of the mixed layer found, and not of the contact's own crystal and face, and the interface energy includes the heat of that reaction, as far as this thin cell and short search let it go", "the search could add or remove atoms at the chemical potentials given, as if from a reservoir, and the interface energy includes what that gained; had the two crystals been their only source, with pure elements left over or the alloy's proportions shifted, the same cells would give 1.15 J/m², or less if those elements reacted in turn", "along (001) this ordered alloy is a stack of pure planes, and the search tried only three of each face's four endings, so which parent compound's layer meets the contact, and a surplus of up to a plane, may come from that limit or from only a slight preference"]}, "run_times": ["structure search with the learned potential PET-MAD (138 atoms): 1,009 s on 16 vCPUs (AMD EPYC).", "r²SCAN relaxation of a contact's cell in our DFT code (138 atoms): 218 s on 16 vCPUs (Intel Xeon).", "r²SCAN single point of a contact's cell in our DFT code (138 atoms): 91 s on 32 vCPUs (AMD EPYC).", "r²SCAN single point of the bulk semiconductor in our DFT code (4 atoms): 5 s on 16 vCPUs (AMD EPYC).", "r²SCAN single points of the bulk references in our DFT code, 6 runs (1 to 4 atoms): 3 to 9 s each on 8 vCPUs (AMD EPYC, Intel Xeon).", "r²SCAN single points of the bulk references in our DFT code (1 atoms): 5 s on 16 vCPUs (AMD EPYC)."]}